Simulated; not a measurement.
{"formula": "InVO4", "space_group": "P2/c", "property": "point defect", "of": {"defect": "interstitial H"}, "method": {"name": "DD-RSH-CAM supercell at one k-point, with the atoms held where r²SCAN left them after a search in PBEsol, and corrected for its size", "program": "Our DFT code for the hybrid's energies, with VASP 6.6.1 for the search and the defect's orbitals, our DFT code for the band gap and the permittivities, and pydefect 0.10.1 for the correction", "known_error": "This sort of defect wasn't checked systematically, but donors' levels deeper than 0.1 eV were 0.4 eV from measured ones on average, and anion vacancies' 0.2 eV. Those checks against measurement, and any on this hybrid's levels in the notes, took its energies from VASP, and weren't repeated with our DFT code's, which are used here."}, "notes": ["Charges from +1 to −1 were calculated, in a supercell of 96 atoms whose images lie 11.0 Å apart. There, at one mean-value k-point, away from Γ, VASP relaxed eleven defect structures with PBEsol, and then, with r²SCAN, the best at each charge that the defect held. A relaxation stops, often at its first step in the second functional, once it is predicted to gain under 4 meV more in the first or 8 meV in the second, and that gain is counted. One that runs out of steps may have up to 50 meV left. The size correction (after Kumagai and Oba) uses a static permittivity of 19 to 47 by axis.", "Only its likeliest places were calculated, so a lower one may have been missed. Only the nearest neighbours are listed, so longer bonds may be left out.", "The remaining notes are on the crystal's structure and ground state.", "A real form can lie above another if it is made at high pressure or temperature. DFT can also misrank two forms, as r²SCAN puts rutile above anatase, and hcp Co above bcc.", "The gap in r²SCAN is typically 20 to 30% too narrow, by our tests."], "caution": "Some of these results are doubtful; see the notes after them.", "values": {"host_band_gap_eV": 3.87, "stable_charges": [1, 0], "transition_levels": [{"charges": "+1/0", "above_valence_band_eV": 1.92, "below_conduction_band_eV": 1.95}]}, "structure": {"cell": {"a": 4.737, "b": 5.632, "c": 4.942, "beta": 92.15}, "sites": [["In", "2e", 0, 0.2005, 0.25], ["V", "2f", 0.5, 0.6809, 0.25], ["O", "4g", 0.2515, 0.1235, 0.611], ["O", "4g", 0.2897, 0.4032, 0.0441]], "relaxed_in": "r²SCAN", "starting_structure": "a calculated one from the Materials Project"}, "ground_state": {"method": "r²SCAN", "program": "our DFT code", "energy_above_hull_meV_per_atom": 57, "magnetic_order": "none"}, "notes_on_the_results": {"notes": ["VASP then ran DD-RSH-CAM on three of the defect's structures and on the perfect cell, with the atoms held. Those are the states that were stable in r²SCAN or might become so, and the hybrid hasn't tested any other charge. The valence-band top is the perfect cell's highest level, moved by r²SCAN's step from its k-point to the true top, and the gap of 3.9 eV is DD-RSH-CAM's by our DFT code. DD-RSH-CAM's share of exact exchange falls from 100% at short range to 16% at long range, which is the inverse of the crystal's electronic permittivity, and is half way between at 0.3 Å. Where a band edge is made of d levels whose shell isn't full, DD-RSH-CAM's gap can be far too wide: by 1 to 3 eV in the monoxides from MnO to NiO (Liu et al., 2020, J. Phys.: Condens. Matter 32, 015502). In our tests it is 0.7 eV too wide in TiO₂, whose shell is empty, and in LiCoO₂, whose cobalt has no moment, it is 6.5 eV where HSE06 gives 4.2. Our DFT code then ran each of VASP's DD-RSH-CAM supercells again, with its own PAW files, starting from VASP's spins, and sought no other spin. The hybrid's energies and forces, the potentials for its size corrections and the perfect cell's levels are all our DFT code's. VASP's runs give only the shapes and heights of the defect's orbitals, which decide whether a state counts, and the atoms' shares of the spin.", "As the Fermi level rises through the gap, the defect's charge goes from +1 to 0. (+1/0) lies 1.92 eV above the valence-band top and 1.95 eV below the conduction-band bottom. No negative state was found to be stable in the gap.", "Counting from the valence-band top, the study from r²SCAN's energies, in HSE06's gap of 3.0 eV, has (+1/0) at 2.39 eV. That puts (+1/0) 0.65 eV below HSE06's conduction-band bottom.", "At a charge of +1, it has 1 O at 1.00 Å. At a charge of 0, with one unpaired electron and 90% of the atoms' spin on one V, it has 1 O at 0.99 Å.", "At a charge of 0, DD-RSH-CAM leaves a force of 1.3 eV/Å, net of any in the perfect cell, on an atom, so that state might gain up to some tenths of an eV by relaxing.", "The remaining notes are on the crystal's structure and ground state.", "The crystal lies 57 meV per atom above another structure of this formula, a measured one (COD 2106117) in space group Cmcm."]}, "run_times": {"this_property": ["Our DFT code, r²SCAN DFPT permittivity and Born charges with their ground state (12 atoms, 108 k-points, further k-points of its own for the field's response): 19 s on 16 vCPUs (AMD EPYC).", "Our DFT code, RPA@r²SCAN dielectric matrix at one q-point with its ground state (12 atoms, 4 k-points, 1,183 empty bands, 150 eV screening cutoff): 30 s on 16 vCPUs (AMD EPYC).", "Our DFT code, DD-RSH-CAM single point (12 atoms, 72 k-points): 40 s on 16 vCPUs (AMD EPYC).", "Our DFT code, DD-RSH-CAM's screened stand-in single point with band energies (12 atoms, 72 k-points, bands at 2 k-points): 63 s on 16 vCPUs (AMD EPYC).", "Our DFT code, r²SCAN single point (12 atoms, 72 k-points): 10 s on 4 vCPUs (AMD EPYC).", "Our DFT code, HSE06 single point with band energies (12 atoms, 72 k-points, bands at 2 k-points): 41 s on 16 vCPUs (AMD EPYC).", "Our DFT code, r²SCAN single point with band energies (12 atoms, 160 k-points, bands at 4 k-points): 9 s on 4 vCPUs (AMD EPYC).", "Our DFT code, r²SCAN DFPT Γ-point phonons, permittivity and Born charges with their ground state (12 atoms, 108 k-points, further k-points of its own for the field's response): 29 s on 16 vCPUs (AMD EPYC).", "pydefect, finite-size charge corrections, 20 runs: 1 to 4 s each on 4 vCPUs, summing to 47 s.", "Our DFT code, DD-RSH-CAM single point of a supercell, 4 runs (1 k-point): from 14 min (97 atoms) to 50 min (97 atoms, spin-polarised) on 4 vCPUs (Intel Xeon), summing to 2.0 h.", "Its runs, timed or not, include those on the perfect crystal, and the semilocal search for the defect's structures."]}}